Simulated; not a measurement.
{"formula": "Mn2CoAu", "space_group": "P4/mmm", "property": "Bader charges", "method": {"name": "r²SCAN, with Bader's analysis of the density", "program": "our DFT code", "known_error": "In our tests on over 100 crystals, our DFT code's and VASP's mean charges of an element differed by 0.01 e in the median, and by about 0.3 e at most, in perchlorates, where our DFT code's match a calculation with all the electrons."}, "notes": ["A Bader charge is not an oxidation state: in a salt it's usually smaller, and in an alloy it also counts how the atoms share the space.", "Our own script averages the atoms' charges, and gives any maximum of the density on a bond between two like atoms of a non-metal or metalloid to those atoms.", "Electrons between the atoms, as in an electride, count as an atom's unless the density has a maximum there.", "The values leave out spin–orbit coupling.", "The remaining notes are on the crystal's structure and ground state.", "r²SCAN puts the magnetic metals Cr, Fe and Co too low in energy beside many of their compounds, so one that has been made can seem unstable, most of all where that element is among its competing phases.", "r²SCAN can give a metal moments that are too large, or that the real one lacks, and can choose the wrong order.", "r²SCAN's large moments on Mn made several metals' volumes over 5% too large in our tests."], "values": {"mean_charges_e": {"Mn": 0.68, "Co": -0.41, "Au": -0.96}, "mean_basin_volumes_Å3": {"Mn": 11.3, "Co": 13.9, "Au": 20.4}}, "structure": {"cell": {"a": 3.096, "c": 5.945}, "sites": [["Mn", "2g", 0, 0, 0.2254], ["Co", "1c", 0.5, 0.5, 0], ["Au", "1d", 0.5, 0.5, 0.5]], "relaxed_in": "r²SCAN", "starting_structure": "a calculated one from the Alexandria database"}, "ground_state": {"method": "r²SCAN", "program": "our DFT code", "energy_above_hull_meV_per_atom": 14, "magnetic_order": "antiferromagnetic"}, "run_times": {"this_property": ["Our DFT code, r²SCAN single point with Bader charges (8 atoms, 1,936 k-points, spin-polarised): 39 s on 16 vCPUs (AMD EPYC)."]}}